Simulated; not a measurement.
{"material": "Pm-3m YZn(111) on Fm-3m Co(111)", "family": "joints between two conductors", "design": {"substrate": "Co Fm-3m", "film": "YZn", "fit": 1}, "method": "One abrupt interface between two stoichiometric slabs in vacuum, at 0 K, with the film strained to the substrate. Indices are on the axes of each space group's standard setting. Each crystal was relaxed beforehand in r²SCAN+rVV10 in VASP. The learned potential PET-MAD ranked its faces and endings, and with D3 chose the arrangement, and but for magnetic metals and some other magnets set the film's thinning and inner displacements and each slab's far face, which DFT holds as they are. r²SCAN+rVV10 in our DFT code (PAW, 480 eV, dipole correction) relaxed up to 6 Å on each side of the interface, and the same atoms of each slab alone, for up to three pairs of endings. The values are those of the pair with the highest work of separation less the cost of its two cuts, which is the potential's less what the bare slabs gain in DFT.", "check_against_measurements": {"summary": "The works were compared with published values for 30 pairs. The 6 pairs of solid elements, whose values rest on estimated surface energies, were 0.27 J/m² off (root mean square), but the 24 of a metal on a carbide, nitride or boride, mostly measured as liquid drops and then raised by 28% (the median by which the solid metals' calculated surface energies exceed their liquids' measured surface tensions), were 1.3 J/m² too high on average, and their differences hardly beat predicting none (1.15 against 1.26 J/m²). The work functions of 41 faces, nearly all of elements, were 0.31 eV off, and 0.11 eV too low on average. Works between other compounds, and the distance, are unchecked. About a fifth of the library was added after this comparison: most of its magnets, ordered alloys and semimetals, every crystal of over 24 atoms, and those with Pr, Nd or a noble gas.", "properties": {"work of separation": {"bar": "missed, with an error in a change of 1.18 J/m², against a bar of 0.45 and 1.44 for predicting no change", "least_change_taken_as_resolved": "1.45 J/m²"}, "contact potential": {"bar": "missed, with an error in a change of 0.41 eV, against a bar of 0.30 and 0.82 for predicting no change", "least_change_taken_as_resolved": "0.45 eV"}}}, "warnings": ["Nothing tests how far the two crystals would react in time, or whether this interface could be grown. Other faces, endings or oxygen contents can give very different values."], "substrate": {"formula": "Co", "space_group": "Fm-3m", "lattice_lengths_A": [3.502, 3.502, 3.502], "face": "(111)", "cells_in_the_ending": 1, "outer_planes_before_relaxing": "Co, Co at 2.0 Å", "bare_work_function_eV": 5.19}, "film": {"formula": "YZn", "space_group": "Pm-3m", "lattice_lengths_A": [3.553, 3.553, 3.553], "face": "(111)", "cells_in_the_ending": 1, "outer_planes_before_relaxing": "Zn, Y at 1.0 Å, Zn at 2.1 Å", "on_the_relaxed_bare_face": "each element's outermost atom lies at a depth of 0.0 Å for Zn and 0.7 Å for Y", "note": "The lattice lengths are the unstrained crystal's, and the bare levels the strained film's.", "bare_work_function_eV": 3.88}, "fit": "1 cell of YZn(111) on 4 of Co(111), with [01-1] along [10-1], in 21.2 Å² and 36 atoms; the film is strained by −1.4% and −1.4% in the plane and +1.2% along its normal", "values": {"work_of_separation_J_per_m2": 3.34, "shortest_distance_across_A": 2.46, "contact_potential_eV": -1.31}, "standard_errors": {}, "definitions": {"work_of_separation_J_per_m2": "The energy to part the interface into two relaxed slabs, with the film still strained.", "shortest_distance_across_A": "The shortest distance between an atom of the substrate and one of the film.", "contact_potential_eV": "The film's work function less the substrate's, on the bare faces that join."}, "search": ["the learned potential PET-MAD, with D3's dispersion, relaxed 32 placings of 2 pairs of endings, and has a work of separation of 3.91 J/m² for this one", "YZn ends, before relaxing and in one cell of its face, in Zn, Y at 1.0 Å, Zn at 2.1 Å", "the potential has no spin, and was given Ni in place of Co", "in the search, ferromagnetic Co kept its bulk's structure throughout"], "other_endings": ["in the same DFT with YZn ending in Y, Zn at 1.0 Å, Y at 2.1 Å, which ranks 0.64 J/m² behind: contact potential −2.70 eV and work of separation 2.71 J/m², with a bare work function of 2.49 eV for YZn and Zn–Co nearest across (its joined cell's furthest atom, of Zn, moved 0.77 Å)"], "bonding": "shortest distance across 2.46 Å (Zn–Co, the film's atom first); contacts within 1.17 times their covalent radii and 0.7 Å of both atoms' shortest: Zn–Co 14.1 per nm² at 2.46 Å, Y–Co 14.1 per nm² at 2.91 Å", "structure": {"cell_A": [[4.953, 0.0, 0.0], [-2.476, 4.289, 0.0], [0.0, 0.0, 38.4]], "symbols": "Co Co Co Co Co Co Co Co Co Co Co Co Co Co Co Co Co Co Co Co Co Co Co Co Y Zn Y Zn Y Zn Y Zn Y Zn Y Zn", "substrate_atoms": 24, "positions_from_the_learned_potential_A": [[1.24, 0.71, 7.68], [0.0, 1.43, 9.71], [0.0, 0.0, 11.73], [1.24, 0.71, 13.75], [-0.0, 1.43, 15.77], [0.0, 0.0, 17.79], [-0.0, 2.86, 7.68], [-1.24, 3.57, 9.71], [-1.24, 2.14, 11.73], [-0.0, 2.86, 13.75], [-1.24, 3.57, 15.77], [-1.24, 2.14, 17.79], [3.71, 0.71, 7.68], [2.48, 1.43, 9.71], [2.48, -0.0, 11.73], [3.71, 0.71, 13.75], [2.48, 1.43, 15.77], [2.48, -0.0, 17.79], [2.48, 2.86, 7.68], [1.24, 3.57, 9.71], [1.24, 2.14, 11.73], [2.48, 2.86, 13.75], [1.24, 3.57, 15.77], [1.24, 2.14, 17.79], [0.01, 0.0, 30.72], [2.48, 1.43, 29.78], [0.01, 2.87, 28.73], [0.01, 0.01, 27.7], [2.48, 1.44, 26.62], [0.01, 2.87, 25.62], [0.01, 0.01, 24.59], [2.49, 1.44, 23.49], [0.01, 2.86, 22.56], [0.0, 0.01, 21.48], [2.48, 1.43, 20.13], [0.0, 2.86, 19.69]], "relaxed_positions_A": [[1.24, 0.71, 7.68], [0.0, 1.43, 9.71], [0.0, 0.0, 11.73], [1.24, 0.71, 13.74], [0.0, 1.42, 15.76], [0.0, -0.0, 17.94], [0.0, 2.86, 7.68], [-1.24, 3.57, 9.71], [-1.24, 2.14, 11.73], [0.0, 2.86, 13.76], [-1.25, 3.58, 15.76], [-1.25, 2.14, 17.72], [3.71, 0.71, 7.68], [2.48, 1.43, 9.71], [2.48, 0.0, 11.73], [3.71, 0.71, 13.74], [2.48, 1.43, 15.74], [2.48, 0.02, 17.72], [2.48, 2.86, 7.68], [1.24, 3.57, 9.71], [1.24, 2.14, 11.73], [2.48, 2.86, 13.74], [1.25, 3.58, 15.76], [1.25, 2.14, 17.72], [0.01, -0.01, 30.73], [2.49, 1.42, 29.79], [0.02, 2.86, 28.75], [0.01, 0.0, 27.72], [2.49, 1.43, 26.64], [0.01, 2.86, 25.63], [0.01, 0.0, 24.64], [2.48, 1.44, 23.55], [0.0, 2.86, 22.63], [0.01, 0.0, 21.51], [2.48, 1.43, 20.26], [-0.0, 2.86, 19.71]], "largest_force_eV_per_A": 0.026}, "run_times": ["structure search with the learned potential PET-MAD and D3 (36 atoms): 60 s on 16 vCPUs (Intel Xeon).", "r²SCAN+rVV10 relaxation of a slab in our DFT code, 4 runs (12 to 36 atoms): 15 to 255 s each on 16 vCPUs (AMD EPYC, Intel Xeon).", "r²SCAN+rVV10 single point of a slab in our DFT code, 5 runs (12 to 36 atoms): 9 to 421 s each on 16 vCPUs (AMD EPYC, Intel Xeon).", "r²SCAN+rVV10 relaxation of a slab in our DFT code (36 atoms): 728 s on 16 vCPUs (AMD EPYC)."]}